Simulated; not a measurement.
{"formula": "Na3Sb", "space_group": "P6_3/mmc", "property": "relaxed structure and ground state", "method": {"name": "SCAN", "program": "VASP 6.6.1", "in_general": "The crystal is relaxed with density functional theory in VASP, a plane-wave PAW code, using SCAN, a meta-GGA functional, with spin. DFT starts from a learned potential's guess (PET-MAD or PET-OMat) where that lies near the starting structure, and from the starting structure too where the guess goes far. A few collinear magnetic orders are tried wherever a moment survives, and the relaxation keeps the starting symmetry unless such an order lowers it. All this is at 0 K, for perfectly ordered crystals, without zero-point energy, spin–orbit coupling, a Hubbard U or long-range dispersion forces. VASP gives the energies, forces and stresses, and our own optimiser moves the atoms and the cell, with the stress corrected for the finite cutoff."}, "structure": {"cell": {"a": 5.308, "c": 9.437}, "sites": [["Na", "2b", 0, 0, 0.25], ["Na", "4f", "1/3", "2/3", 0.5831], ["Sb", "2c", "1/3", "2/3", 0.25]], "relaxed_in": "SCAN", "starting_structure": "a measured one from the Crystallography Open Database", "before_relaxation": {"space_group": "P6_3/mmc", "cell": {"a": 5.355, "c": 9.496}, "sites": [["Na", "2b", 0, 0, 0.25], ["Na", "4f", "1/3", "2/3", 0.583], ["Sb", "2c", "1/3", "2/3", 0.25]]}}, "values": {"volume_Å3_per_atom": 28.79, "density_g_per_cm3": 2.75, "formation_energy_eV_per_atom": -0.522, "band_gap_eV": 0.94, "least_direct_gap_eV": 0.94, "magnetic_order": "none"}, "measured": ["Measured at an unlisted temperature: a = 5.355 Å and c = 9.496 Å (Zeitschrift für Physikalische Chemie, Abteilung B: Chemie der Elementarprozesse, Aufbau der Materie 37, 323, 1937; COD 1010292). Cells that old were often given in kX units, and so may be 0.2% too short. The relaxed volume is 2.4% smaller. In the measured cell, the relaxed fractional coordinates put every atom within 0.01 Å of its measured place."], "notes_on_the_results": {"notes": ["Relaxed Na₃Sb: space group P6_3/mmc, 8 atoms in the primitive cell, 28.79 Å³ per atom, 2.75 g/cm³", "Neighbours: Na1 has 3 Sb at 3.06 Å and 6 Na at 3.45 Å. Na2 has 4 Sb (1 at 3.14 and 3 at 3.45 Å) and 7 Na (1 at 3.15, 3 at 3.44 and 3 at 3.45 Å). Sb has 11 Na (3 at 3.06, 2 at 3.14 and 6 at 3.45 Å).", "Formation energy: −0.522 eV per atom, from bcc Na (space group Im-3m) and rhombohedral Sb (space group R-3m).", "Magnetism: no moments survive from a start with parallel spins.", "Band gap (SCAN): 0.94 eV, direct, at Γ."]}, "run_times": {"this_calculation": ["VASP, SCAN single point, 2 runs (8 atoms): 3.6 min (32 k-points, spin-polarised, light settings) and 3.8 min (144 k-points) on 4 vCPUs (AMD EPYC).", "The learned potential PET-OMat, finite-difference Hessian to precondition DFT's relaxation (8 atoms): 7 s on 4 vCPUs (Intel Xeon).", "VASP, SCAN relaxation (8 atoms, 75 k-points, 5 steps): 5.0 min on 16 vCPUs (Intel Xeon).", "VASP, SCAN single point with band energies (8 atoms, 144 k-points, bands at 67 k-points): 4.2 min on 16 vCPUs (AMD EPYC).", "Together these used 3.0 vCPU-hours."]}}